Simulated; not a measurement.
{"material": "Pb(001) on SiC(110) (zinc blende structure)", "family": "metal films on covalent crystals", "design": {"metal": "Pb(001)", "substrate": "SiC(110)"}, "interface": "Pb(001) on SiC(110) (zinc blende structure)", "metal_structure": "fcc", "model": "A clean film on a clean face, at 0 K. It is strained to a common cell with at least six of its atoms to a layer, and never to a smaller one or a multiple of that, even where the two lattices match, so it usually meets the face at many different sites. The work of adhesion is the work to part them, or twice the metal's surface energy if that is less. The contact angle follows from it by the Young–Dupré equation.", "method": "r²SCAN+rVV10 with PAW at 450 eV, in the DFT code. The learned potential PET-MAD searched for the face's reconstruction and the film's placing, and DFT relaxed the lowest that it found, with the ceramic's lower half held and the film's outer layers rigid. There is no dipole correction. Each material's crystal and surface energy, and an insulator's band edges, were calculated once beforehand, and aren't among this design's timed runs.", "check_against_measurements": {"summary": "This method failed its check. The work of adhesion was compared with published wetting, mostly read at second hand. Nearly all is of liquid drops, whose works were divided by 0.78, the median ratio of the liquids' measured tensions to the calculated surface energies. On 27 pairs, changes were 0.65 J/m² off, where 0.45 was allowed and predicting none gives 0.61, and the values were 0.7 J/m² too high on average, perhaps because the measured faces were oxidised. Changes of metal on one crystal were 0.44 off, against 0.70, and changes of crystal 0.92, against 0.36. The angle was not scored, and the height and the barrier are unchecked. Only six of the listed crystals were compared, and no film of Sb, Bi or a compound.", "properties": {}}, "warnings": ["A barrier below about 1 eV may be no barrier at all, since r²SCAN's Fermi level stops near its own conduction edge, which lies up to 0.8 eV below HSE06's."], "caution": "Some of these results are doubtful; see the notes after them.", "work_of_adhesion_J_per_m2": 0.93, "work_to_part_J_per_m2": 1.35, "work_to_part_before_sides_relax_J_per_m2": 2.5, "work_to_part_by_PET_MAD_J_per_m2": 1.02, "given_back_as_sides_relax_J_per_m2": {"film": 0.61, "ceramic": 0.55}, "contact_angle_degrees": 0, "metal_surface_energy_J_per_m2": 0.47, "ceramic_surface_energy_mean_of_both_faces_J_per_m2": 3.4, "first_layer_above_highest_ceramic_atom_angstrom": 2.09, "first_layer_to_nearest_ceramic_atom": {"Pb–C": {"least_angstrom": 2.37, "mean_angstrom": 2.58, "film_atoms": 9, "film_atoms_near_the_least": 8, "near_means_within_angstrom": 0.35}, "Pb–Si": {"least_angstrom": 2.76, "mean_angstrom": 3.06, "film_atoms": 9, "film_atoms_near_the_least": 6, "near_means_within_angstrom": 0.35}}, "in_the_top_angstrom_of_a_cell_of_the_bare_face": "1 C and 1 Si", "area_angstrom2": 107.1, "film_principal_strains": [0.0143, -0.0437], "angle_as_laid_between_film_shortest_in_plane_bond_and_face_shortest_repeat_degrees": 8.0, "k_mesh": [4, 2, 1], "electron_barrier_with_HSE06_edges_eV": 0.56, "ceramic_HSE06_gap_on_its_mesh_eV": 2.22, "barrier_range_over_the_middle_atoms_eV": 0.18, "barrier_definition": "The bulk's HSE06 conduction edge, lined up on the electrostatic potential at the slab's middle atoms, less the slab's r²SCAN+rVV10 Fermi level. The range is the span of those atoms' line-ups. That span is between single sites of a thin, relaxed slab, and isn't the mean's error. In 173 test designs the innermost atoms alone moved the mean by at most about 0.25 eV.", "bulk_HSE06_and_r2SCAN_edges_seconds_on_16_CPUs": 9, "structure_relaxed_by_PET_MAD": {"cell_angstrom": [[6.154, 4.352, 0.0], [-6.154, 13.055, 0.0], [0.0, 0.0, 29.073]], "elements": ["C", "C", "C", "C", "C", "C", "C", "C", "Si", "Si", "Si", "Si", "Si", "Si", "Si", "Si", "C", "C", "C", "C", "C", "C", "C", "C", "Si", "Si", "Si", "Si", "Si", "Si", "Si", "Si", "C", "C", "C", "C", "C", "C", "C", "C", "Si", "Si", "Si", "Si", "Si", "Si", "Si", "Si", "C", "C", "C", "C", "C", "C", "C", "C", "Si", "Si", "Si", "Si", "Si", "Si", "Si", "Si", "C", "C", "C", "C", "C", "C", "C", "C", "Si", "Si", "Si", "Si", "Si", "Si", "Si", "Si", "C", "C", "C", "C", "C", "C", "C", "C", "Si", "Si", "Si", "Si", "Si", "Si", "Si", "Si", "Pb", "Pb", "Pb", "Pb", "Pb", "Pb", "Pb", "Pb", "Pb", "Pb", "Pb", "Pb", "Pb", "Pb", "Pb", "Pb", "Pb", "Pb", "Pb", "Pb", "Pb", "Pb", "Pb", "Pb", "Pb", "Pb", "Pb", "Pb", "Pb", "Pb", "Pb", "Pb", "Pb", "Pb", "Pb", "Pb"], "positions_angstrom": [[-1.532, 12.006, 5.5], [4.622, 3.303, 5.5], [1.545, 3.303, 5.5], [1.545, 7.654, 5.5], [1.545, 12.006, 5.5], [-4.609, 12.006, 5.5], [-1.532, 3.303, 5.5], [-1.532, 7.654, 5.5], [-3.07, 8.504, 5.724], [-3.07, 12.856, 5.724], [0.007, 17.208, 5.724], [0.007, 4.153, 5.724], [0.007, 8.504, 5.724], [0.007, 12.856, 5.724], [3.084, 4.153, 5.724], [3.084, 8.504, 5.724], [-3.073, 9.826, 7.006], [-3.073, 14.178, 7.006], [0.004, 1.123, 7.006], [0.004, 5.474, 7.006], [0.004, 9.826, 7.006], [0.004, 14.178, 7.006], [3.081, 5.474, 7.006], [3.081, 9.826, 7.006], [-1.535, 10.889, 6.974], [-1.535, 15.241, 6.974], [1.542, 2.186, 6.974], [1.542, 6.537, 6.974], [1.542, 10.889, 6.974], [-4.612, 10.889, 6.974], [4.62, 6.537, 6.974], [-1.535, 6.537, 6.974], [-1.539, 11.967, 8.569], [4.616, 3.264, 8.569], [1.538, 3.264, 8.569], [1.538, 7.615, 8.569], [1.538, 11.967, 8.569], [-4.616, 11.967, 8.569], [-1.539, 3.264, 8.569], [-1.539, 7.615, 8.569], [-3.077, 8.703, 8.569], [-3.077, 13.055, 8.569], [0.0, 0.0, 8.569], [0.0, 4.352, 8.569], [-0.0, 8.703, 8.569], [0.0, 13.055, 8.569], [3.077, 4.352, 8.569], [3.077, 8.703, 8.569], [-3.077, 9.783, 10.121], [-3.074, 14.146, 10.102], [-0.002, 1.1, 10.094], [0.001, 5.443, 10.104], [-0.001, 9.787, 10.106], [0.005, 14.148, 10.092], [3.079, 5.444, 10.103], [3.075, 9.789, 10.109], [-1.54, 10.873, 10.104], [-1.534, 15.227, 10.096], [1.544, 2.174, 10.098], [1.541, 6.528, 10.104], [1.539, 10.876, 10.106], [-4.609, 10.876, 10.097], [4.614, 6.533, 10.103], [-1.544, 6.526, 10.106], [-1.532, 11.991, 11.643], [4.627, 3.274, 11.64], [1.55, 3.27, 11.65], [1.539, 7.62, 11.665], [1.53, 11.962, 11.659], [-4.615, 11.999, 11.626], [-1.537, 3.279, 11.663], [-1.55, 7.605, 11.663], [-3.086, 8.696, 11.7], [-3.07, 13.065, 11.659], [0.005, 0.009, 11.631], [0.012, 4.352, 11.651], [-0.015, 8.69, 11.653], [0.007, 13.059, 11.633], [3.09, 4.351, 11.646], [3.072, 8.723, 11.677], [-3.102, 9.878, 13.164], [-3.058, 14.163, 13.169], [0.023, 1.086, 13.15], [0.015, 5.429, 13.176], [-0.042, 9.772, 13.166], [0.008, 14.156, 13.131], [3.104, 5.443, 13.17], [3.056, 9.835, 13.219], [-1.546, 10.844, 13.12], [-1.523, 15.184, 13.13], [1.551, 2.121, 13.142], [1.557, 6.455, 13.147], [1.483, 10.823, 13.166], [-4.647, 10.857, 13.102], [4.648, 6.462, 13.135], [-1.518, 6.469, 13.172], [6.384, 3.941, 15.058], [6.136, 8.216, 15.039], [5.7, 12.581, 15.026], [3.072, 14.102, 15.682], [3.424, 17.377, 15.362], [9.356, 8.28, 15.065], [9.033, 12.565, 15.018], [1.812, 10.302, 17.1], [0.375, 12.634, 14.996], [4.964, 1.835, 18.205], [4.63, 5.16, 17.94], [4.167, 8.418, 18.373], [3.25, 12.52, 18.668], [2.014, 15.698, 18.41], [7.812, 6.006, 18.408], [7.397, 9.216, 17.94], [6.434, 12.227, 18.296], [5.342, 15.965, 18.394], [6.554, 4.043, 21.097], [5.87, 7.428, 21.097], [5.187, 10.812, 21.097], [4.503, 14.197, 21.097], [3.819, 17.581, 21.097], [9.29, 7.911, 21.097], [8.606, 11.296, 21.097], [1.768, 10.329, 21.097], [1.084, 13.713, 21.097], [5.187, 2.109, 23.574], [4.503, 5.493, 23.574], [3.819, 8.878, 23.574], [3.135, 12.263, 23.574], [2.452, 15.647, 23.574], [7.922, 5.977, 23.574], [7.238, 9.362, 23.574], [6.554, 12.746, 23.574], [5.87, 16.131, 23.574]]}, "structure_relaxed_by_DFT": {"cell_angstrom": [[6.154, 4.352, 0.0], [-6.154, 13.055, 0.0], [0.0, 0.0, 29.073]], "elements": ["C", "C", "C", "C", "C", "C", "C", "C", "Si", "Si", "Si", "Si", "Si", "Si", "Si", "Si", "C", "C", "C", "C", "C", "C", "C", "C", "Si", "Si", "Si", "Si", "Si", "Si", "Si", "Si", "C", "C", "C", "C", "C", "C", "C", "C", "Si", "Si", "Si", "Si", "Si", "Si", "Si", "Si", "C", "C", "C", "C", "C", "C", "C", "C", "Si", "Si", "Si", "Si", "Si", "Si", "Si", "Si", "C", "C", "C", "C", "C", "C", "C", "C", "Si", "Si", "Si", "Si", "Si", "Si", "Si", "Si", "C", "C", "C", "C", "C", "C", "C", "C", "Si", "Si", "Si", "Si", "Si", "Si", "Si", "Si", "Pb", "Pb", "Pb", "Pb", "Pb", "Pb", "Pb", "Pb", "Pb", "Pb", "Pb", "Pb", "Pb", "Pb", "Pb", "Pb", "Pb", "Pb", "Pb", "Pb", "Pb", "Pb", "Pb", "Pb", "Pb", "Pb", "Pb", "Pb", "Pb", "Pb", "Pb", "Pb", "Pb", "Pb", "Pb", "Pb"], "positions_angstrom": [[-1.532, 12.006, 5.5], [4.622, 3.303, 5.5], [1.545, 3.303, 5.5], [1.545, 7.654, 5.5], [1.545, 12.006, 5.5], [-4.609, 12.006, 5.5], [-1.532, 3.303, 5.5], [-1.532, 7.654, 5.5], [-3.07, 8.504, 5.724], [-3.07, 12.856, 5.724], [0.007, 17.208, 5.724], [0.007, 4.153, 5.724], [0.007, 8.504, 5.724], [0.007, 12.856, 5.724], [3.084, 4.153, 5.724], [3.084, 8.504, 5.724], [-3.073, 9.826, 7.006], [-3.073, 14.178, 7.006], [0.004, 1.123, 7.006], [0.004, 5.474, 7.006], [0.004, 9.826, 7.006], [0.004, 14.178, 7.006], [3.081, 5.474, 7.006], [3.081, 9.826, 7.006], [-1.535, 10.889, 6.974], [-1.535, 15.241, 6.974], [1.542, 2.186, 6.974], [1.542, 6.537, 6.974], [1.542, 10.889, 6.974], [-4.612, 10.889, 6.974], [4.62, 6.537, 6.974], [-1.535, 6.537, 6.974], [-1.539, 11.967, 8.569], [4.616, 3.264, 8.569], [1.538, 3.264, 8.569], [1.538, 7.615, 8.569], [1.538, 11.967, 8.569], [-4.616, 11.967, 8.569], [-1.539, 3.264, 8.569], [-1.539, 7.615, 8.569], [-3.077, 8.703, 8.569], [-3.077, 13.055, 8.569], [0.0, 0.0, 8.569], [0.0, 4.352, 8.569], [0.0, 8.703, 8.569], [0.0, 13.055, 8.569], [3.077, 4.352, 8.569], [3.077, 8.703, 8.569], [-3.078, 9.788, 10.12], [-3.072, 14.153, 10.099], [-0.001, 1.108, 10.091], [0.001, 5.45, 10.104], [-0.001, 9.792, 10.107], [0.006, 14.153, 10.086], [3.079, 5.45, 10.102], [3.076, 9.795, 10.109], [-1.541, 10.877, 10.103], [-1.533, 15.235, 10.093], [1.545, 2.182, 10.098], [1.541, 6.537, 10.104], [1.539, 10.883, 10.11], [-4.608, 10.883, 10.095], [4.613, 6.542, 10.103], [-1.545, 6.534, 10.108], [-1.533, 11.993, 11.637], [4.63, 3.277, 11.625], [1.552, 3.27, 11.643], [1.542, 7.623, 11.662], [1.53, 11.964, 11.662], [-4.61, 12.005, 11.616], [-1.537, 3.283, 11.661], [-1.552, 7.608, 11.662], [-3.087, 8.699, 11.701], [-3.069, 13.071, 11.656], [0.006, 0.01, 11.625], [0.014, 4.353, 11.648], [-0.015, 8.689, 11.656], [0.007, 13.059, 11.624], [3.092, 4.349, 11.642], [3.073, 8.73, 11.678], [-3.1, 9.886, 13.175], [-3.053, 14.17, 13.174], [0.027, 1.076, 13.155], [0.02, 5.427, 13.179], [-0.044, 9.771, 13.174], [0.011, 14.168, 13.106], [3.11, 5.434, 13.175], [3.056, 9.837, 13.232], [-1.54, 10.847, 13.114], [-1.518, 15.201, 13.129], [1.549, 2.126, 13.144], [1.561, 6.45, 13.144], [1.48, 10.832, 13.191], [-4.645, 10.872, 13.097], [4.653, 6.456, 13.134], [-1.516, 6.473, 13.186], [6.363, 3.92, 15.028], [6.142, 8.218, 15.006], [5.702, 12.6, 15.014], [3.077, 14.05, 15.676], [3.406, 17.41, 15.344], [9.339, 8.299, 15.066], [9.035, 12.521, 14.985], [1.798, 10.393, 16.815], [0.3, 12.736, 14.975], [5.075, 1.803, 17.997], [4.664, 5.161, 17.799], [4.108, 8.478, 18.261], [3.327, 12.375, 18.62], [2.175, 15.715, 18.362], [7.875, 6.04, 18.454], [7.33, 9.249, 17.836], [6.497, 12.298, 18.189], [5.471, 15.997, 18.456], [6.504, 4.048, 20.958], [5.82, 7.433, 20.958], [5.136, 10.817, 20.958], [4.453, 14.202, 20.958], [3.769, 17.586, 20.958], [9.239, 7.916, 20.958], [8.556, 11.301, 20.958], [1.718, 10.334, 20.958], [1.034, 13.718, 20.958], [5.136, 2.114, 23.435], [4.453, 5.499, 23.435], [3.769, 8.883, 23.435], [3.085, 12.268, 23.435], [2.401, 15.652, 23.435], [7.872, 5.982, 23.435], [7.188, 9.367, 23.435], [6.504, 12.751, 23.435], [5.82, 16.136, 23.435]]}, "work_of_adhesion_is_capped": "The calculated work to part is larger than the metal's own work of cohesion, so the work of adhesion is the latter. The work to part is the interface's, and a margin of under about 0.1 J/m² doesn't settle which would break first.", "notes_on_the_results": {"warnings": ["The first layer's atoms have moved sideways against one another by 1.0 Å in rms, so that layer has turned or rearranged under the rest of the film, and the results are for that structure. In PET-MAD this placing takes 1.02 J/m² to part, against a median of 1.02 for all 16."]}, "run_times": ["search of a film's placings with PET-MAD (132 atoms): 199 s on 16 vCPUs (AMD EPYC).", "r²SCAN+rVV10 relaxation of a slab, 6 runs (36 to 132 atoms): 32 to 735 s each on 16 vCPUs (AMD EPYC, Intel Xeon).", "r²SCAN+rVV10 levels of a slab (132 atoms): 64 s on 16 vCPUs (AMD EPYC)."]}